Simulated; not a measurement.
{"formula": "NbWZn4", "space_group": "F-43m", "property": "plasma frequency and Fermi velocity", "method": {"name": "r²SCAN", "program": "The DFT code and BoltzTraP2 26.3.1", "known_error": "In our tests on 28 metals, its plasma frequencies missed the measured ones by 13% in the median and were mostly too high, most of all in the magnets Fe and FeSn, at 1.7 and 2.6 times the measured."}, "notes": ["BoltzTraP2 interpolated the bands from 220 irreducible k-points. The sums over the Fermi surface are at 300 K, without spin–orbit coupling. The plasma frequency is Drude's, unscreened. All electrons are taken to have one mean free path λ, which isn't calculated. Correlations that make electrons heavier are left out."], "values": {"plasma_frequency_eV": 3.65, "rms_fermi_velocity_1e5_m_per_s": 4.34, "resistivity_times_mean_free_path_1e-16_ohm_m2": 17.4}, "structure": {"cell": {"a": 6.97}, "sites": [["Nb", "4a", 0, 0, 0], ["W", "4c", 0.25, 0.25, 0.25], ["Zn", "16e", 0.6246, 0.6246, 0.6246]], "relaxed_in": "r²SCAN", "starting_structure": "a calculated one from the Alexandria database"}, "ground_state": {"method": "r²SCAN", "program": "dft", "energy_above_hull_meV_per_atom": 49, "magnetic_order": "none"}, "notes_on_the_results": {"notes": ["On their own k-mesh, these sums have 0.38 states per eV and atom at the Fermi level."]}, "run_times": {"this_property": ["r²SCAN single point with band energies, 5 runs (6 atoms, 8×8×8 k-mesh): from 11 s (bands at 220 k-points) to 54 s (bands at 320 k-points) on 4 vCPUs, summing to 2.4 min.", "BoltzTraP2, band interpolation and Boltzmann transport, 3 runs (6 atoms, 2 bands): from 4 s (45 irreducible k-points) to 5 s (220 irreducible k-points) on 4 vCPUs (AMD EPYC), summing to 13 s.", "Together these used 10 vCPU-minutes."]}}